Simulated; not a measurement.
{"formula": "Ni2RuZnN", "space_group": "P4/mmm", "property": "orbital make-up of the electronic states", "method": {"name": "r²SCAN, with Löwdin's projections of the states", "program": "our DFT code", "known_error": "In our tests on 61 crystals, our DFT code and VASP agreed within 0.05 eV on a centre and 1 point on a share nine times in ten, but another choice of orbitals often changes a share by 10 to 60% of itself, and typically moves a centre by 0.1 eV, or by 0.3 for an early metal's d and 0.7 for a metal's p."}, "notes": ["Our DFT code projects the states on free atoms' orbitals, made orthogonal by Löwdin's method, and our own script averages over energy, so counts and shares are approximate.", "A shell's centre is the mean energy of the middle 80% of its filled states, over all its element's atoms, and its marks are the means around their 10% and 90% points. Its count includes its share of the bonds, so a formally empty shell has one too.", "What a shell has below the lowest energy that is counted, as in the 2s bands of N, O and F, is left out, so its count can be short.", "In our tests against measurement (in arXiv:1505.05245 and arXiv:2007.11150), r²SCAN put the d states of Zn and Cd 1.6 to 3.2 eV too high.", "Energies are from the Fermi level, and states are counted down to −12 eV, or −17 for Zn 3d. A shell may have gaps between its marks, so its centre is a mean and needn't be a level. Weight in a distant band can pull a mark far out, and the centre too.", "Densities of states are of both spins, and are converged to about 5%, except beside narrow peaks and in dips. Those at the Fermi level are averaged over about 0.1 eV, so beside a steep edge they take in its tail.", "The rest of the states lies in shells that aren't named, such as most elements' outer s, or in no orbital, as between the atoms. Most metals' empty p shells aren't projected on, so their neighbours' counts and shares take in part of that weight."], "caution": "The crystal's structure or ground state is in some doubt; see the notes after the results.", "structure": {"cell": {"a": 3.772, "c": 3.91}, "sites": [["Ni", "2e", 0, 0.5, 0.5], ["Ru", "1a", 0, 0, 0], ["Zn", "1c", 0.5, 0.5, 0], ["N", "1b", 0, 0, 0.5]], "relaxed_in": "r²SCAN", "starting_structure": "a calculated one from the Alexandria database"}, "values": {"filled_shells": {"Ni 3d": {"electrons_per_atom": 8.8, "centre_eV": -2.06, "lower_mark_eV": -4.5, "upper_mark_eV": -0.8}, "Ru 4d": {"electrons_per_atom": 7.3, "centre_eV": -2.98, "lower_mark_eV": -7.3, "upper_mark_eV": -0.8}, "Zn 3d": {"electrons_per_atom": 10.0, "centre_eV": -7.39, "lower_mark_eV": -7.6, "upper_mark_eV": -7.0}, "N 2p": {"electrons_per_atom": 4.2, "centre_eV": -7.47, "lower_mark_eV": -9.0, "upper_mark_eV": -4.3}}, "states_at_the_fermi_level_per_eV_per_atom": 0.49, "mean_states_per_eV_per_atom_in_ranges_from_the_fermi_level": {"−1.5 to 0 eV": 1.12, "−0.3 to 0 eV": 0.47, "0 to 0.3 eV": 0.53, "0 to 1.5 eV": 0.43}, "shares_at_the_fermi_level_percent": {"Ni 3d": 44, "Ru 4d": 41, "N 2p": 9, "the rest": 6}, "states_at_the_fermi_level_per_eV_per_atom_of_its_element": {"Ni 3d": 0.54, "Ru 4d": 1.02, "Zn 3d": 0.002, "N 2p": 0.21}}, "ground_state": {"method": "r²SCAN", "program": "our DFT code", "energy_above_hull_meV_per_atom": 60, "magnetic_order": "ferromagnetic", "kind_of_order_is_decided_in_this_method": false}, "notes_on_the_results": {"notes": ["Within 1.5 eV of the Fermi level the density of states, per eV and atom and averaged over about 0.1 eV, is highest (2.09) at −1.00 eV. It stays above half of that from −2.48 to −0.68 eV, which reaches beyond those 1.5 eV. Within 1.5 eV of the Fermi level it is lowest (0.16) at +1.40 eV.", "The remaining notes are on the crystal's structure and ground state.", "The magnetic order is undecided, since the lowest states are too close to rank with confidence. DFT often gives a metal weak moments that the real one lacks, so this one's may not be real."]}, "run_times": {"this_property": ["Our DFT code, r²SCAN single point with density of states, 3 runs (5 atoms, 17×17×17 k-mesh for the density of states, spin-polarised): from 27 s to 70 s (both of those: 900 k-points) on 16 vCPUs, summing to 2.3 min."]}}